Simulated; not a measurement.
{"formula": "PbUSiO6·H2O", "space_group": "P2_1/c", "property": "orbital make-up of the electronic states", "method": {"name": "r²SCAN, with Löwdin's projections of the states", "program": "our DFT code", "known_error": "In our tests on 61 crystals, our DFT code and VASP agreed within 0.05 eV on a centre and 1 point on a share nine times in ten, but another choice of orbitals often changes a share by 10 to 60% of itself, and typically moves a centre by 0.1 eV, or by 0.3 for an early metal's d and 0.7 for a metal's p."}, "notes": ["Our DFT code projects the states on free atoms' orbitals, made orthogonal by Löwdin's method, and our own script averages over energy, so counts and shares are approximate.", "A shell's centre is the mean energy of the middle 80% of its filled states, over all its element's atoms, and its marks are the means around their 10% and 90% points. Its count includes its share of the bonds, so a formally empty shell has one too.", "What a shell has below the lowest energy that is counted, as in the 2s bands of N, O and F, is left out, so its count can be short.", "Energies are from the valence-band top, and states are counted down to −12 eV, or −17 for Pb 6s. A shell may have gaps between its marks, so its centre is a mean and needn't be a level. Weight in a distant band can pull a mark far out, and the centre too.", "In reality the 5f states of U are much changed by spin–orbit coupling and by correlation, which are left out, so their figures are only a rough guide.", "The shares of the highest filled and the lowest empty state are means over any states that are degenerate with them. Those within 0.3 eV can differ, since a flatter band nearby can outweigh that state.", "The rest of the states lies in shells that aren't named, such as most elements' outer s, or in no orbital, as between the atoms. Most metals' empty p shells aren't projected on, so their neighbours' counts and shares take in part of that weight.", "The d shell of U is wide enough to take in part of the neighbours' states, so its weight in the filled states can be too high.", "These states are calculated without spin–orbit coupling, which would split Pb 6p.", "The remaining notes are on the crystal's structure and ground state.", "Where empty 5f levels set the gap, that in r²SCAN can be far narrower than a hybrid functional's, and we haven't tested it against measurement.", "With spin–orbit coupling a gap in r²SCAN is usually too narrow, so it needn't be nearer the real one than the gap without."], "caution": "The crystal's structure or ground state is in some doubt; see the notes after the results.", "values": {"filled_shells": {"Pb 6s": {"electrons_per_atom": 1.9, "centre_eV": -5.02, "lower_mark_eV": -7.2, "upper_mark_eV": -0.6}, "Pb 6p": {"electrons_per_atom": 0.8, "centre_eV": -2.99, "lower_mark_eV": -4.8, "upper_mark_eV": -0.7}, "U 6d": {"electrons_per_atom": 1.7, "centre_eV": -3.69, "lower_mark_eV": -5.5, "upper_mark_eV": -2.2}, "U 5f": {"electrons_per_atom": 2.5, "centre_eV": -2.1, "lower_mark_eV": -3.8, "upper_mark_eV": -0.7}, "H 1s": {"electrons_per_atom": 0.3, "centre_eV": -7.04, "lower_mark_eV": -7.6, "upper_mark_eV": -4.0}, "Si 3p": {"electrons_per_atom": 0.9, "centre_eV": -4.03, "lower_mark_eV": -5.3, "upper_mark_eV": -1.9}, "O 2p": {"electrons_per_atom": 4.8, "centre_eV": -2.71, "lower_mark_eV": -5.7, "upper_mark_eV": -0.9}}, "shares_within_0.3_eV_of_the_valence_band_top_percent": {"O 2p": 66, "Pb 6s": 16, "U 5f": 8, "Pb 6p": 6, "the rest": 3}, "shares_within_0.3_eV_of_the_conduction_band_bottom_percent": {"U 5f": 96, "O 2p": 3, "the rest": 1}, "shares_of_the_highest_filled_state_percent": {"O 2p": 64, "Pb 6s": 13, "U 5f": 12, "Pb 6p": 6, "the rest": 4}, "shares_of_the_lowest_empty_state_percent": {"U 5f": 99, "O 2p": 1}}, "structure": {"cell": {"a": 6.782, "b": 6.897, "c": 13.293, "beta": 104.24}, "sites": [["Pb", "4e", 0.065, 0.0658, 0.3783], ["U", "4e", 0.4758, 0.227, 0.1769], ["H", "4e", 0.0622, 0.5192, 0.589], ["H", "4e", 0.1341, 0.5238, 0.3751], ["Si", "4e", 0.4042, 0.7107, 0.0738], ["O", "4e", 0.0695, 0.0723, 0.9103], ["O", "4e", 0.1747, 0.633, 0.026], ["O", "4e", 0.2051, 0.2249, 0.6634], ["O", "4e", 0.2486, 0.6855, 0.2999], ["O", "4e", 0.4102, 0.5935, 0.6441], ["O", "4e", 0.4629, 0.2315, 0.5112], ["O", "4e", 0.4774, 0.0606, 0.3338]], "relaxed_in": "r²SCAN", "starting_structure": "a calculated one from the Materials Project"}, "ground_state": {"method": "r²SCAN", "program": "our DFT code", "energy_above_hull_meV_per_atom": 0, "magnetic_order": "none"}, "notes_on_the_results": {"notes": ["The remaining notes are on the crystal's structure and ground state.", "The ground state's band edges weren't searched for again with spin–orbit coupling, so its gap with that may be too wide."]}, "run_times": {"this_property": ["Our DFT code, r²SCAN single point with density of states (48 atoms, 48 k-points, 360-point k-mesh for the density of states): 87 s on 16 vCPUs (AMD EPYC)."]}}